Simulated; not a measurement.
{"formula": "YNiSb", "space_group": "F-43m", "property": "piezoelectric response", "method": {"name": "r²SCAN, from the Berry phases and stresses of strained cells, the Born charges and the vibrations at Γ, at 0 K", "program": "dft", "known_error": "In our tests of r²SCAN on three crystals like wurtzite, d₃₃ was 2 to 20% from the measured one, and a soft crystal's coefficients, or those whose electrons' and atoms' parts largely cancel, can be much further off."}, "notes": ["The coefficients are the independent ones of one domain, in Voigt's notation, with x along a and y in the plane of a and b. e is for a held strain, and d for a free crystal.", "The values leave out spin–orbit coupling."], "caution": "The crystal's structure or ground state is in some doubt; see the notes after the results.", "structure": {"cell": {"a": 6.33}, "sites": [["Y", "4a", 0, 0, 0], ["Ni", "4c", 0.25, 0.25, 0.25], ["Sb", "4b", 0.5, 0.5, 0.5]], "relaxed_in": "r²SCAN", "starting_structure": "a measured one from the Crystallography Open Database"}, "values": {"largest_longitudinal_e_C_per_m2": 0.45, "largest_longitudinal_d_pC_per_N": 4.4, "largest_shear_d_pC_per_N": 7.5, "size_of_hydrostatic_d_pC_per_N": 0.0, "largest_longitudinal_g_mV_m_per_N": 24.6, "largest_thickness_coupling_k2_percent": 0.7, "largest_shear_thickness_coupling_k2_percent": 1.6, "largest_clamped_film_e31f_C_per_m2": 0.48, "largest_harvesting_figure_GPa": 1.3, "e_C_per_m2": {"e14": 0.39}, "d_pC_per_N": {"d14": 7.5}, "elastic_constants_GPa": {"C11": 205, "C12": 44.9, "C44": 51.2}}, "ground_state": {"method": "r²SCAN", "program": "dft", "energy_above_hull_meV_per_atom": 0, "magnetic_order": "none"}, "notes_on_the_results": {"notes": ["The longitudinal e is largest in size along [111], at +0.45 C/m². Of that, −0.01 comes from the electrons with the atoms held, and +0.46 from the atoms' shifts, to which the vibration at 198 cm⁻¹ (65% Y, 23% Ni and 13% Sb, by kinetic energy) gives +0.37.", "A plate's most nearly longitudinal thickness vibration has a coupling k² of up to 0.7%, with the plate's normal along [111]. Along it, the static permittivity with the cell held is 19.7, and the stiffness against stretching is 167 GPa. A shear thickness vibration's k² is up to 1.6%, with the normal along [110]. Its motion is along (x, y, z) = (0.00, 0.00, 1.00), with an e of 0.39 C/m² in size and a stiffness at zero field of 51.2 GPa. The static permittivity along that normal is 19.7.", "In a film that its substrate holds in the plane, the transverse coefficient e₃₁,f, which is the charge on its faces for a stretch in the plane, is up to 0.48 C/m² in size, with the film's normal along (x, y, z) = (0.39, 0.39, 0.83). With that normal, e₃₁,f is −0.48 C/m² for a stretch along (x, y, z) = (0.71, −0.71, 0.00), against −0.10 for one across that. Of the −0.48, +0.01 comes from the electrons with the atoms held, and −0.49 from the atoms' shifts, to which the vibration at 198 cm⁻¹ (65% Y, 23% Ni and 13% Sb, by kinetic energy) gives −0.39. The harvesting figure e₃₁,f²/ε is up to 1.3 GPa, with the normal along (x, y, z) = (0.39, 0.39, 0.83), where the film's relative permittivity is 19.8.", "In size, the largest longitudinal d is 4.4 pC/N, along [111]. The largest voltage coefficient g of a plate with electrodes on its faces, which is d over the free crystal's permittivity, both along its normal, is 24.6 mV m/N, along [111]. The largest shear coefficient of any cut is 7.5 pC/N in size, with the field along [001], and the shear in the plane normal to the field. The crystal isn't polar, so an equal pressure on all sides gives no polarisation.", "The remaining notes are on the crystal's structure and ground state.", "Without spin–orbit coupling, a narrow gap in r²SCAN of a compound of Sb, Te, Hg or Tl can be too wide as well as too narrow."]}, "run_times": {"this_property": ["r²SCAN DFPT Γ-point phonons, permittivity and Born charges with their ground state (3 atoms, 7×7×7 k-mesh, 7×7×7 k-mesh for the density and further k-points of its own for the field's response): 22 s on 4 vCPUs (AMD EPYC).", "r²SCAN single point with Berry-phase polarisation, 3 runs (3 atoms, 8×8×8 k-mesh): 9 to 17 s each on 4 vCPUs (AMD EPYC), summing to 42 s.", "Together these used 4.3 vCPU-minutes."]}}